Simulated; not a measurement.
{"formula": "BaIF", "space_group": "P4/nmm", "property": "electronic permittivity and Born charges", "method": {"name": "HSE06 perturbation theory, with the ions held, on the structure from r²SCAN+rVV10", "program": "dft", "known_error": "In our tests of HSE06 on 19 crystals without moments, the electronic permittivity was typically 2% from the measured one, and at worst 35% too low."}, "notes": ["The indices and the reflectance, at normal incidence, hold well below the gap and above the vibrations, and the polarisability is by Clausius and Mossotti's relation. A single permittivity is a mean over directions, and the single index and the reflectance follow from the mean electronic permittivity. The principal indices are listed lowest first, and the birefringence is their spread.", "Tensors have x along a and y in the plane of a and b, and a Born tensor is that of the atom at its site's listed position, with a row for each direction of the field.", "The structure's stability wasn't tested in HSE06.", "The values leave out spin–orbit coupling.", "The remaining notes are on the crystal's structure and ground state.", "The gap of a halide in r²SCAN+rVV10 is typically 25 to 35% too narrow, by our tests.", "With spin–orbit coupling a gap in r²SCAN+rVV10 is usually too narrow, so it needn't be nearer the real one than the gap without."], "caution": "Some of these results are doubtful; see the notes after them.", "structure": {"origin_choice": 2, "cell": {"a": 4.656, "c": 7.885}, "sites": [["Ba", "2c", 0.25, 0.25, 0.1692], ["I", "2c", 0.25, 0.25, 0.6528], ["F", "2a", 0.75, 0.25, 0]], "relaxed_in": "r²SCAN+rVV10", "starting_structure": "a measured one from the Crystallography Open Database"}, "values": {"electronic_permittivity": 3.47, "refractive_index": 1.86, "principal_refractive_indices": [1.836, 1.876, 1.876], "birefringence": 0.04, "reflectance_below_the_gap": 0.091, "electronic_polarisability_Å3_per_formula_unit": 9.21, "electronic_permittivity_tensor": [[3.52, 0, 0], [0, 3.52, 0], [0, 0, 3.37]], "born_charges_e": [{"site": "Ba", "mean": 2.79, "tensor": [[2.77, 0, 0], [0, 2.77, 0], [0, 0, 2.82]]}, {"site": "I", "mean": -1.21, "tensor": [[-1.26, 0, 0], [0, -1.26, 0], [0, 0, -1.1]]}, {"site": "F", "mean": -1.58, "tensor": [[-1.51, 0, 0], [0, -1.51, 0], [0, 0, -1.72]]}]}, "ground_state": {"method": "r²SCAN+rVV10", "program": "dft", "energy_above_hull_meV_per_atom": 0, "magnetic_order": "none"}, "notes_on_the_results": {"notes": ["Those differ slightly, which adds to the error of any difference between the runs, and can by itself fail a check.", "The field's k-mesh was a little too coarse. So HSE06's response is corrected by two thirds of the change that r²SCAN shows from that mesh to a converged one, since HSE06's electronic permittivity changed by about that share in our tests. Uncorrected, the mean electronic permittivity is 3.42."]}, "run_times": {"this_property": ["HSE06 single point (6 atoms, 16 k-points): 6 s on 16 vCPUs (Intel Xeon).", "HSE06 DFPT permittivity and Born charges with their ground state (6 atoms, 16 k-points): 1.7 min on 16 vCPUs (Intel Xeon).", "r²SCAN DFPT permittivity and Born charges with their ground state (6 atoms, 16 k-points): 43 s on 4 vCPUs (Intel Xeon).", "r²SCAN DFPT permittivity and Born charges with their ground state (6 atoms, 75 k-points, further k-points of its own for the field's response): 19 s on 4 vCPUs (AMD EPYC).", "Together these used 33 vCPU-minutes."]}}